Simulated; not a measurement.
{"material": "Re(0001) on HfN(110) (rock salt structure)", "family": "metal films on conducting carbides and nitrides", "design": {"metal": "Re(0001)", "substrate": "HfN(110)"}, "interface": "Re(0001) on HfN(110) (rock salt structure)", "metal_structure": "hcp", "model": "A clean film on a clean face, at 0 K. It is strained to a common cell with at least six of its atoms to a layer, and never to a smaller one or a multiple of that, even where the two lattices match, so it usually meets the face at many different sites. The work of adhesion is the work to part them, or twice the metal's surface energy if that is less. The contact angle follows from it by the Young–Dupré equation.", "method": "r²SCAN+rVV10 with PAW at 450 eV, in the DFT code. The learned potential PET-MAD searched for the face's reconstruction and the film's placing, and DFT relaxed the lowest that it found, with the ceramic's lower half held and the film's outer layers rigid. There is no dipole correction. Each material's crystal and surface energy, and an insulator's band edges, were calculated once beforehand, and aren't among this design's timed runs.", "check_against_measurements": {"summary": "The work of adhesion was compared with published wetting, mostly read at second hand (Samsonov 1980, Xiao 1996, Nicholas 1998, Frage 2002, and others). Nearly all is of liquid drops, whose works were divided by 0.78, the median ratio of the liquids' measured tensions to the calculated surface energies. Only six pairs on these crystals were scored, too few for a verdict. Changes between Ag, Cu, Co and Ni on TiN were 0.89 J/m² off, against 1.68 for predicting none. The one change of substrate was 2.7 J/m² off, against a single doubtful angle for Co on ZrN, so the least change is supported only for a change of metal. On TiN and TiC, Ag, Cu, Co and Sn came out 0.5 to 1.2 J/m² too high. Pairs that reacted in the laboratory or were disputed were left out, though some are allowed here, such as Co on TiC. The angle was not scored, and the height is unchecked. Those six are all on the rock salt structure. Two that were found later, Cu on Mo₂C and Ag on Ti₂SnC, were missed by 0.1 and 0.2 J/m². The second was calculated to wet fully, so its value is just twice silver's surface energy. The other structures are unchecked, as are films of Sb, Bi and compounds.", "properties": {"work of adhesion": {"bar": "missed, with an error in a change of 1.30 J/m² where at most 0.45 was allowed, on 4 independent changes where 8 were needed", "least_change_taken_as_resolved": "1.5 J/m²"}}}, "caution": "Some of these results are doubtful; see the notes after them.", "work_of_adhesion_J_per_m2": 4.4, "work_to_part_J_per_m2": 4.4, "work_to_part_before_sides_relax_J_per_m2": 5.61, "work_to_part_by_PET_MAD_J_per_m2": 4.2, "given_back_as_sides_relax_J_per_m2": {"film": 1.12, "ceramic": 0.09}, "contact_angle_degrees": 68, "metal_surface_energy_J_per_m2": 3.21, "ceramic_surface_energy_mean_of_both_faces_J_per_m2": 3.13, "first_layer_above_highest_ceramic_atom_angstrom": 2.14, "first_layer_to_nearest_ceramic_atom": {"Re–N": {"least_angstrom": 2.06, "mean_angstrom": 2.89, "film_atoms": 14, "film_atoms_near_the_least": 7, "near_means_within_angstrom": 0.35}, "Re–Hf": {"least_angstrom": 2.65, "mean_angstrom": 2.88, "film_atoms": 14, "film_atoms_near_the_least": 9, "near_means_within_angstrom": 0.35}}, "in_the_top_angstrom_of_a_cell_of_the_bare_face": "1 Hf and 1 N", "area_angstrom2": 86.5, "film_principal_strains": [-0.0058, -0.0529], "angle_as_laid_between_film_shortest_in_plane_bond_and_face_shortest_repeat_degrees": 0.0, "k_mesh": [6, 2, 1], "structure_relaxed_by_PET_MAD": {"cell_angstrom": [[0.0, 4.515, 0.0], [-19.156, 0.0, 0.0], [0.0, 0.0, 28.144]], "elements": ["N", "N", "N", "N", "N", "N", "Hf", "Hf", "Hf", "Hf", "Hf", "Hf", "N", "N", "N", "N", "N", "N", "Hf", "Hf", "Hf", "Hf", "Hf", "Hf", "N", "N", "N", "N", "N", "N", "Hf", "Hf", "Hf", "Hf", "Hf", "Hf", "N", "N", "N", "N", "N", "N", "Hf", "Hf", "Hf", "Hf", "Hf", "Hf", "N", "N", "N", "N", "N", "N", "Hf", "Hf", "Hf", "Hf", "Hf", "Hf", "N", "N", "N", "N", "N", "N", "Hf", "Hf", "Hf", "Hf", "Hf", "Hf", "Re", "Re", "Re", "Re", "Re", "Re", "Re", "Re", "Re", "Re", "Re", "Re", "Re", "Re", "Re", "Re", "Re", "Re", "Re", "Re", "Re", "Re", "Re", "Re", "Re", "Re", "Re", "Re", "Re", "Re", "Re", "Re", "Re", "Re", "Re", "Re", "Re", "Re", "Re", "Re", "Re", "Re", "Re", "Re", "Re", "Re", "Re", "Re", "Re", "Re", "Re", "Re", "Re", "Re", "Re", "Re"], "positions_angstrom": [[-15.965, 2.262, 5.567], [-12.772, 2.262, 5.567], [-9.58, 2.262, 5.567], [-6.387, 2.262, 5.567], [-3.194, 2.262, 5.567], [-0.002, 2.262, 5.567], [-15.965, 0.004, 5.5], [-12.772, 0.004, 5.5], [-9.579, 0.004, 5.5], [-6.387, 0.004, 5.5], [-3.194, 0.004, 5.5], [-0.002, 0.004, 5.5], [-14.368, 0.005, 7.036], [-11.175, 0.005, 7.036], [-7.983, 0.005, 7.036], [-4.79, 0.005, 7.036], [-1.598, 0.005, 7.036], [-17.561, 0.005, 7.036], [-14.369, 2.262, 6.962], [-11.176, 2.262, 6.962], [-7.983, 2.262, 6.962], [-4.791, 2.262, 6.962], [-1.598, 2.262, 6.962], [-17.561, 2.262, 6.962], [-15.963, 2.258, 8.647], [-12.77, 2.258, 8.647], [-9.578, 2.258, 8.647], [-6.385, 2.258, 8.647], [-3.193, 2.258, 8.647], [0.0, 2.258, 8.647], [-15.963, 0.0, 8.647], [-12.77, 0.0, 8.647], [-9.578, 0.0, 8.647], [-6.385, 0.0, 8.647], [-3.193, 0.0, 8.647], [0.0, 0.0, 8.647], [-14.367, 0.003, 10.289], [-11.172, 0.003, 10.288], [-7.987, 0.001, 10.273], [-4.783, 0.0, 10.226], [-1.602, 0.0, 10.226], [-17.554, 0.001, 10.273], [-14.376, 2.261, 10.265], [-11.17, 2.261, 10.265], [-7.975, 2.259, 10.246], [-4.788, 2.258, 10.232], [-1.603, 2.258, 10.232], [-17.571, 2.26, 10.246], [-15.993, 2.259, 11.897], [-12.772, 2.26, 11.885], [-9.55, 2.259, 11.898], [-6.362, 2.255, 11.887], [-3.194, 2.253, 11.877], [-0.026, 2.255, 11.886], [-16.011, 0.002, 11.902], [-12.773, 0.003, 11.888], [-9.536, 0.002, 11.902], [-6.326, -0.003, 11.86], [-3.198, -0.004, 11.849], [-0.068, -0.002, 11.862], [-14.378, 0.006, 13.424], [-11.167, 0.004, 13.424], [-7.895, -0.0, 13.299], [-4.74, -0.006, 13.306], [-1.648, -0.005, 13.305], [-17.644, 0.001, 13.298], [-14.382, 2.263, 13.487], [-11.168, 2.262, 13.487], [-7.95, 2.258, 13.501], [-4.772, 2.25, 13.522], [-1.615, 2.252, 13.522], [-17.595, 2.259, 13.5], [-19.474, 2.265, 15.969], [-18.172, 4.525, 15.347], [-22.352, 2.258, 15.912], [-20.949, 4.51, 15.445], [-25.235, 2.265, 15.967], [-23.764, 4.508, 15.446], [-27.987, 2.272, 16.041], [-26.542, 4.522, 15.349], [-30.628, 2.27, 16.099], [-29.294, 4.529, 15.334], [-33.242, 2.273, 16.099], [-31.935, 4.521, 14.964], [-35.881, 2.272, 16.044], [-34.579, 4.531, 15.331], [-20.993, 2.304, 18.258], [-19.603, 4.557, 17.756], [-23.72, 2.305, 18.257], [-22.356, 4.561, 17.756], [-26.459, 2.295, 18.287], [-25.11, 4.556, 17.76], [-29.204, 2.283, 18.316], [-27.844, 4.547, 17.718], [-31.934, 2.27, 18.337], [-30.569, 4.533, 17.662], [-34.663, 2.282, 18.315], [-33.301, 4.534, 17.658], [-18.254, 2.294, 18.288], [-36.025, 4.547, 17.714], [-19.621, 1.562, 20.419], [-18.252, 3.819, 20.419], [-22.357, 1.562, 20.419], [-20.989, 3.819, 20.419], [-25.094, 1.562, 20.419], [-23.726, 3.819, 20.419], [-27.83, 1.562, 20.419], [-26.462, 3.819, 20.419], [-30.567, 1.562, 20.419], [-29.199, 3.819, 20.419], [-33.303, 1.562, 20.419], [-31.935, 3.819, 20.419], [-36.04, 1.562, 20.419], [-34.672, 3.819, 20.419], [-20.989, 2.314, 22.644], [-19.621, 4.572, 22.644], [-23.726, 2.314, 22.644], [-22.357, 4.572, 22.644], [-26.462, 2.314, 22.644], [-25.094, 4.572, 22.644], [-29.199, 2.314, 22.644], [-27.83, 4.572, 22.644], [-31.935, 2.314, 22.644], [-30.567, 4.572, 22.644], [-34.672, 2.314, 22.644], [-33.303, 4.572, 22.644], [-18.252, 2.314, 22.644], [-36.04, 4.572, 22.644]]}, "structure_relaxed_by_DFT": {"cell_angstrom": [[0.0, 4.515, 0.0], [-19.156, 0.0, 0.0], [0.0, 0.0, 28.144]], "elements": ["N", "N", "N", "N", "N", "N", "Hf", "Hf", "Hf", "Hf", "Hf", "Hf", "N", "N", "N", "N", "N", "N", "Hf", "Hf", "Hf", "Hf", "Hf", "Hf", "N", "N", "N", "N", "N", "N", "Hf", "Hf", "Hf", "Hf", "Hf", "Hf", "N", "N", "N", "N", "N", "N", "Hf", "Hf", "Hf", "Hf", "Hf", "Hf", "N", "N", "N", "N", "N", "N", "Hf", "Hf", "Hf", "Hf", "Hf", "Hf", "N", "N", "N", "N", "N", "N", "Hf", "Hf", "Hf", "Hf", "Hf", "Hf", "Re", "Re", "Re", "Re", "Re", "Re", "Re", "Re", "Re", "Re", "Re", "Re", "Re", "Re", "Re", "Re", "Re", "Re", "Re", "Re", "Re", "Re", "Re", "Re", "Re", "Re", "Re", "Re", "Re", "Re", "Re", "Re", "Re", "Re", "Re", "Re", "Re", "Re", "Re", "Re", "Re", "Re", "Re", "Re", "Re", "Re", "Re", "Re", "Re", "Re", "Re", "Re", "Re", "Re", "Re", "Re"], "positions_angstrom": [[-15.965, 2.262, 5.567], [-12.772, 2.262, 5.567], [-9.58, 2.262, 5.567], [-6.387, 2.262, 5.567], [-3.194, 2.262, 5.567], [-0.002, 2.262, 5.567], [-15.965, 0.004, 5.5], [-12.772, 0.004, 5.5], [-9.579, 0.004, 5.5], [-6.387, 0.004, 5.5], [-3.194, 0.004, 5.5], [-0.002, 0.004, 5.5], [-14.368, 0.005, 7.036], [-11.175, 0.005, 7.036], [-7.983, 0.005, 7.036], [-4.79, 0.005, 7.036], [-1.598, 0.005, 7.036], [-17.561, 0.005, 7.036], [-14.369, 2.262, 6.962], [-11.176, 2.262, 6.962], [-7.983, 2.262, 6.962], [-4.791, 2.262, 6.962], [-1.598, 2.262, 6.962], [-17.561, 2.262, 6.962], [-15.963, 2.258, 8.647], [-12.77, 2.258, 8.647], [-9.578, 2.258, 8.647], [-6.385, 2.258, 8.647], [-3.193, 2.258, 8.647], [0.0, 2.258, 8.647], [-15.963, 0.0, 8.647], [-12.77, 0.0, 8.647], [-9.578, 0.0, 8.647], [-6.385, 0.0, 8.647], [-3.193, 0.0, 8.647], [0.0, 0.0, 8.647], [-14.365, 0.001, 10.279], [-11.177, 0.001, 10.279], [-7.987, 0.002, 10.277], [-4.776, 0.002, 10.243], [-1.611, 0.002, 10.242], [-17.555, 0.002, 10.277], [-14.373, 2.258, 10.262], [-11.168, 2.258, 10.262], [-7.974, 2.26, 10.254], [-4.786, 2.26, 10.256], [-1.6, 2.26, 10.256], [-17.567, 2.26, 10.253], [-15.992, 2.261, 11.871], [-12.771, 2.257, 11.844], [-9.55, 2.261, 11.872], [-6.358, 2.262, 11.874], [-3.194, 2.263, 11.886], [-0.029, 2.262, 11.873], [-15.998, 0.002, 11.908], [-12.771, -0.002, 11.876], [-9.545, 0.002, 11.908], [-6.326, 0.005, 11.861], [-3.194, 0.005, 11.876], [-0.062, 0.005, 11.86], [-14.377, 0.002, 13.411], [-11.167, 0.002, 13.412], [-7.908, 0.006, 13.292], [-4.754, 0.009, 13.327], [-1.634, 0.009, 13.327], [-17.636, 0.006, 13.29], [-14.373, 2.259, 13.441], [-11.169, 2.259, 13.442], [-7.936, 2.264, 13.452], [-4.771, 2.265, 13.51], [-1.616, 2.265, 13.509], [-17.607, 2.265, 13.45], [-19.434, 2.264, 15.937], [-18.191, 4.523, 15.279], [-22.35, 2.271, 15.896], [-20.927, 4.53, 15.492], [-25.269, 2.264, 15.937], [-23.779, 4.529, 15.494], [-28.029, 2.266, 15.992], [-26.516, 4.524, 15.283], [-30.638, 2.257, 16.072], [-29.299, 4.522, 15.337], [-33.227, 2.257, 16.073], [-31.93, 4.482, 14.912], [-35.834, 2.266, 15.992], [-34.562, 4.52, 15.336], [-20.976, 2.281, 18.182], [-19.591, 4.506, 17.817], [-23.732, 2.281, 18.182], [-22.354, 4.514, 17.796], [-26.47, 2.276, 18.212], [-25.117, 4.506, 17.819], [-29.196, 2.264, 18.263], [-27.844, 4.502, 17.707], [-31.932, 2.242, 18.292], [-30.578, 4.496, 17.652], [-34.668, 2.264, 18.264], [-33.286, 4.496, 17.653], [-18.238, 2.276, 18.213], [-36.02, 4.502, 17.704], [-19.618, 1.526, 20.359], [-18.25, 3.784, 20.359], [-22.355, 1.526, 20.359], [-20.986, 3.784, 20.359], [-25.091, 1.526, 20.359], [-23.723, 3.784, 20.359], [-27.828, 1.526, 20.359], [-26.46, 3.784, 20.359], [-30.564, 1.526, 20.359], [-29.196, 3.784, 20.359], [-33.301, 1.526, 20.359], [-31.933, 3.784, 20.359], [-36.037, 1.526, 20.359], [-34.669, 3.784, 20.359], [-20.986, 2.279, 22.584], [-19.618, 4.536, 22.584], [-23.723, 2.279, 22.584], [-22.355, 4.536, 22.584], [-26.46, 2.279, 22.584], [-25.091, 4.536, 22.584], [-29.196, 2.279, 22.584], [-27.828, 4.536, 22.584], [-31.933, 2.279, 22.584], [-30.564, 4.536, 22.584], [-34.669, 2.279, 22.584], [-33.301, 4.536, 22.584], [-18.25, 2.279, 22.584], [-36.037, 4.536, 22.584]]}, "notes_on_the_results": {"known_limit": "The work to part is the strained film's, while the metal's surface energy is the unstrained one. The contact angle, the cap on the work of adhesion and any interface energy therefore mix the two, and may be biased where the strain changes the film's area by over 5%, as it does in this cell. The size of that bias wasn't calculated. ", "warnings": ["Relaxed from where they part, the two sides would give 4.95 J/m². The work to part is less, since a side lies lower when it's relaxed as it was first made."]}, "run_times": ["search of a film's placings with PET-MAD (128 atoms): 142 s on 16 vCPUs (AMD EPYC).", "r²SCAN+rVV10 relaxation of a slab, 5 runs (56 to 128 atoms): 56 to 548 s each on 16 vCPUs (AMD EPYC)."]}